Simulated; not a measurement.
{"formula": "Ba2LaCu2TaO8", "space_group": "P4/mmm", "property": "dielectric response", "method": {"name": "r²SCAN finite displacements for the vibrations and the Born charges, by forces and Berry phases, and HSE06 perturbation theory for the electronic permittivity, at 0 K, in its magnetic order", "program": "dft", "known_error": "In our tests of this method on magnetic insulators in which HSE06 gave a value, most of them with a U, the electronic permittivity was typically 5% from the measured one (12 crystals, whose mean errors reached 10%), and the static one typically 7% (15, many measured at room temperature, whose mean errors reached 21%)."}, "notes": ["Perturbation theory here doesn't take r²SCAN with spin, so the electronic permittivity is HSE06's, on the same structure.", "The indices and the reflectance, at normal incidence, hold well below the gap and above the vibrations, and the polarisability is by Clausius and Mossotti's relation. A single permittivity is a mean over directions, and the single index and the reflectance follow from the mean electronic permittivity. The principal indices are listed lowest first, and the birefringence is their spread.", "Tensors have x along a and y in the plane of a and b, and a Born tensor is that of the atom at its site's listed position, with a row for each direction of the field. An element's sites are numbered in the structure's order.", "The listed frequencies are harmonic, at Γ and transverse, with each degenerate set given once. Stability away from Γ wasn't calculated.", "The values leave out spin–orbit coupling.", "The remaining notes are on the crystal's structure and ground state.", "r²SCAN can choose the wrong magnetic order, or give one to a crystal that really has none."], "caution": "Some of these results are doubtful; see the notes after them.", "structure": {"cell": {"a": 3.971, "c": 12.07}, "sites": [["Ba", "2g", 0, 0, 0.3055], ["La", "1a", 0, 0, 0], ["Cu", "2h", 0.5, 0.5, 0.1447], ["Ta", "1d", 0.5, 0.5, 0.5], ["O", "2e", 0, 0.5, 0.5], ["O", "2h", 0.5, 0.5, 0.3373], ["O", "4i", 0, 0.5, 0.1303]], "relaxed_in": "r²SCAN", "starting_structure": "a calculated one from the Materials Project"}, "values": {"static_permittivity": 37.5, "electronic_permittivity": 4.78, "ionic_permittivity": 32.7, "refractive_index": 2.19, "principal_refractive_indices": [2.073, 2.239, 2.239], "birefringence": 0.166, "reflectance_below_the_gap": 0.138, "electronic_polarisability_Å3_per_formula_unit": 25.3, "static_permittivity_tensor": [[44.5, 0, 0], [0, 44.5, 0], [0, 0, 23.4]], "electronic_permittivity_tensor": [[5.01, 0, 0], [0, 5.01, 0], [0, 0, 4.3]], "born_charges_e": [{"site": "Ba", "mean": 2.85, "tensor": [[2.78, 0, 0], [0, 2.78, 0], [0, 0, 3.0]]}, {"site": "La", "mean": 4.0, "tensor": [[3.97, 0, 0], [0, 3.97, 0], [0, 0, 4.05]]}, {"site": "Cu", "mean": 2.13, "tensor": [[2.57, 0, 0], [0, 2.57, 0], [0, 0, 1.26]]}, {"site": "Ta", "mean": 7.55, "tensor": [[7.86, 0, 0], [0, 7.86, 0], [0, 0, 6.93]]}, {"site": "O1", "mean": -3.09, "tensor": [[-5.88, 0, 0], [0, -1.77, 0], [0, 0, -1.62]]}, {"site": "O2", "mean": -2.88, "tensor": [[-2.17, 0, 0], [0, -2.17, 0], [0, 0, -4.31]]}, {"site": "O3", "mean": -2.39, "tensor": [[-3.08, 0, 0], [0, -2.19, 0], [0, 0, -1.91]]}], "infrared_active_frequencies_cm-1": [63, 97, 98, 123, 137, 161, 192, 216, 277, 319, 418, 476, 576, 595], "permittivity_that_each_adds": [1.67, 1.79, 0.47, 1.45, 20.5, 0.0, 0.27, 0.72, 2.49, 1.86, 0.0, 0.57, 0.35, 0.57], "other_optical_frequencies_cm-1": [76, 132, 138, 139, 215, 274, 294, 298, 341, 421, 475, 689], "highest_polar_longitudinal_frequency_cm-1": 701}, "ground_state": {"method": "r²SCAN", "program": "dft", "energy_above_hull_meV_per_atom": 0, "magnetic_order": "antiferromagnetic"}, "notes_on_the_results": {"notes": ["Of the 32.7 that the ions add to the mean permittivity, 20.5 comes from the vibration at 137 cm⁻¹ (kinetic energy 79% O and 11% Ta). The lowest vibration that adds 0.1 or more is at 63 cm⁻¹ (37% Ta, 36% La and 12% Cu), and adds 1.67. The polar vibrations' mean frequency, weighted by what each adds and taken over inverse squares, is 130 cm⁻¹.", "The lowest optical vibration's kinetic energy is 37% Ta, 36% La and 12% Cu, and the highest one's 99% O.", "Where the gap without exact exchange is narrow or closed, as it is here, HSE06's electronic permittivity can be far off.", "Whether it has a gap depends on its magnetic state, since it is a metal in at least one other that was tried.", "The structure's symmetry forbids piezoelectricity.", "For comparison, the crystal was relaxed again and calculated wholly in PBEsol, with a U of 7 eV on Cu. Its volume there is 1.4% smaller. That gives a mean electronic permittivity of 6.66 and a static one of 44.9, with the lowest vibration at 61 cm⁻¹. That relaxation, and any run in PBEsol with phonons or Berry phases, count in this record's times, but not in its values.", "The remaining notes are on the crystal's structure and ground state.", "Without a U, the gap in r²SCAN of a compound with moments on an open d shell can be several times too narrow."]}, "run_times": {"this_property": ["r²SCAN finite-difference Γ-point phonons with their ground state (28 atoms, 64 k-points, spin-polarised): 21 min on 16 vCPUs (AMD EPYC).", "r²SCAN single point with Berry-phase polarisation, 19 runs (28 atoms, 147 k-points, spin-polarised): 2.3 to 6.7 min each on 16 vCPUs (AMD EPYC), summing to 79 min.", "HSE06 single point (28 atoms, 32 k-points, spin-polarised): 83 s on 16 vCPUs (AMD EPYC).", "HSE06 DFPT permittivity and Born charges with their ground state (28 atoms, 32 k-points, spin-polarised): 19 min on 32 vCPUs (AMD EPYC).", "PBEsol+U single point, 3 runs (28 atoms, spin-polarised): from 19 s (32 k-points) to 40 s (100 k-points) on 4 vCPUs (AMD EPYC), summing to 94 s.", "PBEsol+U single point (28 atoms, 128 k-points, spin-polarised): 17 s on 16 vCPUs (AMD EPYC).", "PBEsol+U search for the lowest filling of the orbitals (28 atoms, 8 k-points, spin-polarised, light settings): 16 s on 4 vCPUs (AMD EPYC).", "PBEsol+U relaxation (28 atoms, 75 k-points, spin-polarised, 6 steps): 19 s on 16 vCPUs (AMD EPYC).", "PBEsol+U single point with band energies, 3 runs (28 atoms, 100 k-points, spin-polarised): from 10 s (bands at 10 k-points) to 29 s (bands at 60 k-points) on 16 vCPUs (AMD EPYC), summing to 59 s.", "PBEsol+U DFPT Γ-point phonons, permittivity and Born charges with their ground state (28 atoms, 64 k-points, 240-point k-mesh for the field's response in a reduced basis, spin-polarised): 28 min on 32 vCPUs (Intel Xeon).", "Together these used 53 vCPU-hours."]}}